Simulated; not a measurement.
{"formula": "NaLi2NpCl6", "space_group": "R3", "property": "band gap", "method": {"name": "HSE06, without phonons or spin–orbit coupling", "program": "dft", "known_error": "We have no test on such magnets, and in our tests on four magnetic dioxides of actinides HSE06 missed the measured gap by 0.3 eV on average."}, "notes": ["Spin–orbit coupling, which is left out, splits a partly filled f shell, and may change this gap markedly.", "Coordinates of k are in the reciprocal axes of the conventional cell.", "The remaining notes are on the crystal's structure and ground state.", "A partly filled 5f shell has several states in r²SCAN, and a calculation can end in one that is up to 0.1 eV per atom above the lowest, with another gap and another ranking of the magnetic orders.", "The ground state's moments on neptunium are the spins alone, without the orbital moments that spin–orbit coupling brings. The real moments on neptunium, and their order, may be quite different, or they may vanish.", "r²SCAN puts the filled 5f levels of neptunium too high and the empty ones too low, so the real gap may be much wider than r²SCAN's, as it was by 1.5 to 2 eV in our tests of three dioxides.", "r²SCAN can choose the wrong magnetic order, or give one to a crystal that really has none."], "caution": "Some of these results are doubtful; see the notes after them.", "structure": {"cell": {"a": 6.714, "c": 18.311}, "sites": [["Na", "3a", 0, 0, 0], ["Li", "3a", 0, 0, 0.206], ["Li", "3a", 0, 0, 0.7034], ["Np", "3a", 0, 0, 0.504], ["Cl", "9b", 0.0385, 0.3415, 0.7725], ["Cl", "9b", 0.049, 0.7047, 0.2728]], "relaxed_in": "r²SCAN", "starting_structure": "a calculated one from the Alexandria database"}, "values": {"band_gap_eV": 3.87, "gap_type": "direct", "valence_top_at": "Γ", "conduction_bottom_at": "Γ", "least_direct_gap_eV": 3.87, "band_gap_with_spin_orbit_eV": null}, "ground_state": {"method": "r²SCAN", "program": "dft", "energy_above_hull_meV_per_atom": 44, "band_gap_eV": 1.96, "band_gap_with_spin_orbit_eV": 1.89, "magnetic_order": "ferromagnetic", "kind_of_order_is_decided_in_this_method": false}, "notes_on_the_results": {"notes": ["Both edges belong to the majority spin.", "The conduction bands are as low at the zone-boundary point k = (0.5, 0, 0.5), to within 0.01 eV.", "HSE06's state is the lower of two that were found with the d or f orbitals filled differently, by 7 meV per atom.", "HSE06 with spin–orbit coupling isn't set up here for magnets. The change that the coupling makes in r²SCAN would leave a gap of 3.80 eV, but what it does to this partly filled shell there needn't hold in HSE06.", "The remaining notes are on the crystal's structure and ground state.", "The magnetic order is undecided, since the lowest states are too close to rank with confidence."]}, "run_times": {"this_property": ["HSE06 single point with band energies, 2 runs (10 atoms, 3×3×3 k-mesh, bands at 4 k-points, spin-polarised): 2.0 to 3.5 min each on 16 vCPUs (Intel Xeon).", "PBEsol+U single point, 3 runs (10 atoms, 16 k-points, spin-polarised): 9 to 33 s each on 4 vCPUs (Intel Xeon), summing to 72 s.", "PBEsol+U search for the lowest filling of the orbitals (10 atoms, 16 k-points, spin-polarised, light settings): 1.7 min on 4 vCPUs (Intel Xeon).", "Together these used 1.7 vCPU-hours."]}}